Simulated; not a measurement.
{"formula": "Al2S3", "space_group": "Cc", "property": "electric field gradients and quadrupole couplings", "method": {"name": "r²SCAN", "program": "dft", "known_error": "In our tests on 74 crystals, 83 quadrupole couplings of various elements lay typically 10% from the measured ones, and within 25% four times in five, though small ones can be far off."}, "notes": ["The gradients are for atoms at rest. Vzz is the tensor's principal value of largest size. A coupling is the size of eQVzz/h, for the isotope's tabulated quadrupole moment Q (Stone, IAEA, INDC(NDS)-0833, 2021). A site's number counts its element's sites in the structure's order.", "The remaining notes are on the crystal's structure and ground state.", "The gap in r²SCAN is typically 20 to 30% too narrow, by our tests."], "structure": {"cell": {"a": 11.287, "b": 6.474, "c": 7.038, "beta": 121.57}, "sites": [["Al", "4a", 0, 0.0671, 0], ["Al", "4a", 0.1579, 0.4034, 0.4863], ["S", "4a", 0.0346, 0.4103, 0.1039], ["S", "4a", 0.1972, 0.0916, 0.6218], ["S", "4a", 0.3637, 0.423, 0.1167]], "relaxed_in": "r²SCAN", "starting_structure": "a calculated one from the Materials Project"}, "values": {"sites": {"Al1": {"Vzz_1e21_V_per_m2": -2.21, "asymmetry": 0.12, "Vzz_axis": "towards a neighbouring S", "isotope": "27Al", "quadrupole_coupling_size_MHz": 7.84, "highest_NQR_line_MHz": 2.34}, "Al2": {"Vzz_1e21_V_per_m2": -2.0, "asymmetry": 0.39, "Vzz_axis": "towards a neighbouring S", "isotope": "27Al", "quadrupole_coupling_size_MHz": 7.1, "highest_NQR_line_MHz": 2.07}, "S1": {"Vzz_1e21_V_per_m2": -8.1, "asymmetry": 0.03, "isotope": "33S", "quadrupole_coupling_size_MHz": 13.6, "highest_NQR_line_MHz": 6.8}, "S2": {"Vzz_1e21_V_per_m2": -8.22, "asymmetry": 0.72, "isotope": "33S", "quadrupole_coupling_size_MHz": 13.8, "highest_NQR_line_MHz": 7.46}, "S3": {"Vzz_1e21_V_per_m2": -8.12, "asymmetry": 0.07, "isotope": "33S", "quadrupole_coupling_size_MHz": 13.6, "highest_NQR_line_MHz": 6.82}}}, "ground_state": {"method": "r²SCAN", "program": "dft", "energy_above_hull_meV_per_atom": 0, "magnetic_order": "none"}, "notes_on_the_results": {"notes": ["By Löwdin's projections, Al1's p orbital along the axis of Vzz holds 0.54 electrons, and the two across it 0.51 each on average; Al2's p orbital along the axis of Vzz holds 0.54 electrons, and the two across it 0.51 each on average. These counts move charge from anions to cations, so they compare only between sites with like neighbours, and to about 0.03 electron. In our tests an imbalance of under 0.2 electron followed the gradient poorly."]}, "run_times": {"this_property": ["r²SCAN single point with electric field gradients (10 atoms, 180 k-points): 13 s on 4 vCPUs (AMD EPYC).", "r²SCAN single point (10 atoms, 180 k-points): 16 s on 4 vCPUs (AMD EPYC).", "Together these used 1.9 vCPU-minutes."]}}